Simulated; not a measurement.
{"formula": "Na2Eu2Ti3O10", "space_group": "I4/mmm", "property": "barrier to an atom's migration", "of": {"atom": "O", "mechanism": "vacancy", "path": "the easiest"}, "method": {"name": "a search for hops in the learned potential PET-OMat, which gave no path to be calculated in r²SCAN", "program": "UPET 0.3.1 and ASE 3.30", "known_error": "Nonmetals' vacancies in metals weren't tested against measurements, but plain r²SCAN missed 15 measured barriers of other vacancies by 0.12 eV on average; none of those tests was on a magnet."}, "notes": ["Within one search, any second potential only recalculates the energies, with no atom moved, and its figures aren't given here.", "The remaining notes are on the crystal's structure and ground state.", "r²SCAN can make the volume of a compound of divalent Eu 5% too small. It also binds trivalent Eu too weakly, by about 0.6 eV for each Eu atom beyond its usual error, in our test against measurement.", "r²SCAN can choose the wrong magnetic order in a metal."], "caution": "Some of these results are doubtful; see the notes after them.", "structure": {"cell": {"a": 3.82, "c": 28.251}, "sites": [["Na", "4e", 0, 0, 0.2885], ["Eu", "4e", 0, 0, 0.4248], ["Ti", "2a", 0, 0, 0], ["Ti", "4e", 0, 0, 0.1463], ["O", "4c", 0, 0.5, 0], ["O", "4e", 0, 0, 0.0674], ["O", "4e", 0, 0, 0.208], ["O", "8g", 0, 0.5, 0.1317]], "relaxed_in": "r²SCAN", "starting_structure": "a calculated one from the Materials Project"}, "values": {"barrier_eV": null}, "ground_state": {"method": "r²SCAN", "program": "dft", "energy_above_hull_meV_per_atom": 59, "magnetic_order": "ferromagnetic", "kind_of_order_is_decided_in_this_method": false}, "notes_on_the_results": {"notes": ["No barrier is given, since the perfect crystal is unstable in the learned potential PET-OMat: relaxed from small random shifts, its atoms end up to 0.5 Å from their sites, and its energy falls by 31 meV per atom, which is too far for the search to follow hops between those sites. That rests on structures that the potential relaxed and DFT didn't.", "The remaining notes are on the crystal's structure and ground state.", "Its Eu has a moment of about 6 μB, which marks it as trivalent, or nearly so. The real trivalent ion has no moment in its ground state, since its orbital moment, which is left out here, cancels its spin. r²SCAN also puts its one empty majority-spin 4f level at or just above the Fermi level, which closes any real gap or makes it far too narrow.", "The magnetic order is undecided, since the lowest states are too close to rank with confidence.", "r²SCAN puts europium's filled 4f states too high, which often closes a gap, and then makes its magnetic order unreliable. In that functional the crystal's electrons nearly fill whole bands, so the real one may well be a semiconductor."]}, "run_times": {"this_property": ["The learned potential PET-OMat, relaxations and nudged elastic bands for a vacancy's hops, unfinished (67 atoms): 48 s on 16 vCPUs (AMD EPYC)."]}}